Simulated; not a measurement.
{"formula": "RbBr2Cl4", "space_group": "I-42d", "property": "band gap", "method": {"name": "HSE06, without phonons or spin–orbit coupling", "program": "dft", "known_error": "In our tests HSE06 closed several narrow gaps, of up to 0.3 eV, and an optical one of 0.75 eV. A zero can also be false where the real crystal has a lower symmetry."}, "notes": ["The calculation keeps the crystal's symmetry, so it could miss a gap that needs orbitals or charges to order, or atoms to pair."], "caution": "The crystal's structure or ground state is in some doubt; see the notes after the results.", "structure": {"cell": {"a": 11.304, "c": 6.596}, "sites": [["Rb", "4a", 0, 0, 0], ["Br", "8d", 0.2726, 0.25, 0.125], ["Cl", "16e", 0.0419, 0.7197, 0.8752]], "relaxed_in": "r²SCAN+rVV10", "starting_structure": "a calculated one from the Alexandria database"}, "values": {"band_gap_eV": 0.0}, "ground_state": {"method": "r²SCAN+rVV10", "program": "dft", "energy_above_hull_meV_per_atom": 48, "band_gap_eV": 0.0, "magnetic_order": "none"}, "notes_on_the_results": {"notes": ["The remaining notes are on the crystal's structure and ground state.", "The crystal's relaxation began in space group Fdd2 with 14 atoms in the primitive cell, and ended within 0.03 Å of the higher symmetry of space group I-42d.", "In our runs, under 1% of the halogen-rich crystals that began from a measured structure were metals without moments. So the real crystal may distort, split its valences or take moments, and have a gap, though HSE06 seldom opened one in such a metal's own structure."]}, "run_times": {"this_property": ["HSE06 single point with band energies (14 atoms, 45 k-points, bands at 8 k-points): 83 s on 16 vCPUs (Intel Xeon)."]}}